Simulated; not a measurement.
{"title": "NH₂* → NH₂(g), at a surface Si atom at a step's edge on otherwise H-covered 4H-SiC(000-1) with bilayer steps", "sort": "desorption of a radical", "process": "epitaxy on 4H-SiC from the vapour, or its doping, pretreatment or contamination", "equation": "NH₂* → NH₂(g)", "surface": "H-covered 4H-SiC(000-1) with bilayer steps: the face that ends in C, with a strip of the top bilayer, four zigzag chains wide, that runs along ⟨11-20⟩ and repeats every eight. The slab is two atomic layers thinner between the strips. The site is at the edge that ends in atoms with one dangling bond each. At the other edge, a top atom of Si is bonded to the lower terrace, and one of C bears two H. The terraces are far narrower than an off-axis wafer's, and only one of the polytype's two sorts of bilayer is on top. Each dangling bond bears H, except at the reacting site. The site is two neighbouring atoms of a step's edge (Si and Si), of which the first bears NH₂ and the second H. The step takes place at the first of those two atoms. In the equation, * marks a group on the surface.", "series": [{"series": "desorption of a radical, as the face changes (reaction: NH₂* → NH₂(g); crystal: 4H-SiC; cover of the other sites: H; other atom's group: H)", "what_changes": "the face", "here": "(000-1) with bilayer steps, at a surface Si atom at a step's edge"}, {"series": "desorption of a radical, as the reaction changes (crystal: 4H-SiC; face: (000-1) with bilayer steps; cover of the other sites: H; other atom's group: H; at a surface Si atom at a step's edge)", "what_changes": "the reaction", "here": "NH₂* → NH₂(g)"}], "method": {"slab": "The slab has 6 atomic layers, and was built at the bulk's r²SCAN+rVV10 lattice constants. Its lowest two layers are held, as is the underside's ending of H. The top's reconstruction and cover were chosen, and weren't tested against others. For this record DFT relaxed all but the 96 held atoms of the slab's 234 (Si₈₀C₈₀H₇₃N), in a periodic cell of 12.30 by 21.30 Å at 90° (2.62 nm²) that is 20 Å high.", "dft": "Plane-wave PAW DFT in our DFT code, with a cutoff of 510 eV (around which the plane waves fade out), the single k-point (0.25, 0.25), Gaussian smearing of 0.02 eV and a dipole correction. Each gas is one molecule in a box, at the same cutoff. Structures were converged on r²SCAN+rVV10's own forces, to 0.03 eV/Å unless a doubt says otherwise, by our optimiser, in which a learned potential only chooses the next point. Each energy is then a single point with a search for lower electronic states, magnetic ones included. The values in HSE06-D3(BJ), rev-vdW-DF2, RPBE and ωB97M-V are such single points on r²SCAN+rVV10's structures, and not those methods' own minima or saddles. RPBE has no dispersion term, so can put a state that dispersion binds, as it does a large adsorbed molecule, far too high.", "search": "Where a state's sites or forms were searched, that was done with the potential PET-MAD (PET-MAD-S 1.6, learned from r²SCAN without spin), with D3(BJ) added. DFT relaxed the lowest few, and its lowest is given, passing over any that were seen to have split or swapped atoms. A lower form may exist."}, "known_errors": ["Too few measurements were found to check this sort of step. Against the measured barrier to methyl's desorption from GaAs(001), whose face and coverage needn't be ours, r²SCAN+rVV10 was 0.37 eV too low (19% of its size). On the same structures the error was 0.26 eV (13%) in HSE06-D3(BJ), 0.36 eV (18%) in rev-vdW-DF2, 0.74 eV (38%) in RPBE.", "On our structures, mostly of non-metals, VASP's single points repeated 133 of r²SCAN+rVV10's barriers to 0.008 eV on average (1% of their mean size), and 159 reaction energies to 0.012 eV (1%). A finer k-mesh moved such values by under 0.01 eV on average (under 1%), and by 0.17 eV at most.", "Energies are electronic ones, extrapolated to no smearing, with no zero-point, thermal or entropy terms and no spin–orbit coupling. They hold for this slab and coverage, and the slab's size wasn't varied for this case."], "values": [{"quantity": "desorption energy", "definition": "The energy that it takes to break the Si–N bond and carry the radical to the gas, with the surface relaxed before and after. No path between the two was calculated.", "eV": {"r²SCAN+rVV10": 4.42, "HSE06-D3(BJ)": 4.56, "rev-vdW-DF2": 4.47, "RPBE": 3.86, "ωB97M-V": 4.82}, "agreement": "The slab's 4 methods with dispersion agree on the sign, and span 0.40 eV, or 9% of r²SCAN+rVV10's value. RPBE, without dispersion, has the same sign as r²SCAN+rVV10."}], "states": {"about": "All of these are r²SCAN+rVV10's, unless a key names another method. An atom's number is its place in the cell, and a bonded neighbour is any atom within about 1.3 times the sum of the covalent radii, which at a saddle can be a mere contact. Atoms' moments are Hirshfeld's. A slab's gap and edges are those of the whole thin slab at its k-points, surface states and underside included, so they aren't the material's own. Those points omit Γ, so they can overstate even the slab's gap, and serve only to compare states. Where a molecule has no bound empty level, its LUMO is a state of its box. The dipole is the whole cell's, and is positive where its positive end is on top.", "each": [{"state": "the surface before", "formula": "Si₈₀C₈₀H₇₃N", "forms_relaxed_by_dft": 2, "bonded_neighbours_Å": {"Si19": "N232 1.72, C2 1.86, C3 1.86, C47 1.91", "N232": "H234 1.01, H233 1.01, Si19 1.72"}, "bader_charges_e": {"Si19": 3.0, "N232": -1.57}, "gap_eV": {"r²SCAN+rVV10": 3.29, "HSE06-D3(BJ)": 3.9}, "band_edges_from_the_vacuum_eV": {"r²SCAN+rVV10": {"highest_filled": -4.53, "lowest_empty": -1.24}, "HSE06-D3(BJ)": {"highest_filled": -4.93, "lowest_empty": -1.03}}, "dipole_e_Å": 2.51, "positions_Å": "C2 4.60 9.75 13.12; C3 7.70 9.75 13.12; Si19 6.15 8.87 12.58; C47 6.15 8.87 10.67; N232 6.15 7.38 13.44; H233 5.31 6.84 13.60; H234 6.98 6.84 13.59"}, {"state": "the surface after", "formula": "Si₈₀C₈₀H₇₁", "forms_relaxed_by_dft": 2, "bonded_neighbours_Å": {"Si19": "C2 1.87, C3 1.87, C47 1.88"}, "bader_charges_e": {"Si19": 2.14}, "moments_muB": {"cell": 1.0, "Si19": 0.58}, "gap_eV": {"r²SCAN+rVV10": 1.86, "HSE06-D3(BJ)": 2.3}, "band_edges_from_the_vacuum_eV": {"r²SCAN+rVV10": {"highest_filled": -3.76, "lowest_empty": -1.9}, "HSE06-D3(BJ)": {"highest_filled": -4.06, "lowest_empty": -1.76}}, "dipole_e_Å": 2.49, "positions_Å": "C2 4.61 9.73 13.13; C3 7.69 9.73 13.13; Si19 6.15 8.87 12.50; C47 6.15 8.88 10.62"}, {"state": "NH₂ in the gas", "formula": "NH₂", "bonded_neighbours_Å": {"N1": "H3 1.03, H2 1.03"}, "bader_charges_e": {"N1": -0.67}, "moments_muB": {"molecule": 1.0, "N1": 0.9}, "homo_lumo_gap_eV": {"r²SCAN+rVV10": 3.94, "HSE06-D3(BJ)": 5.17}}]}, "run_times": ["relaxations with the learned potential PET-MAD and D3(BJ), 2 runs (231 to 234 atoms): 40 to 121 s each on 8 vCPUs (AMD EPYC, Intel Xeon).", "r²SCAN+rVV10 relaxation in our DFT code, with the learned potential PET-MAD choosing the steps, 4 runs (231 to 234 atoms): 140 to 324 s each on 16 vCPUs (AMD EPYC).", "r²SCAN+rVV10 single point in our DFT code, with a search for lower electronic states, 4 runs (231 to 234 atoms): 172 to 223 s each on 16 vCPUs (AMD EPYC, Intel Xeon).", "rev-vdW-DF2 single point in our DFT code, with a search for lower electronic states, 2 runs (231 to 234 atoms): 115 to 140 s each on 16 vCPUs (AMD EPYC).", "RPBE single point in our DFT code, with a search for lower electronic states, 2 runs (231 to 234 atoms): 85 to 94 s each on 16 vCPUs (AMD EPYC).", "HSE06-D3(BJ) single point in our DFT code, with a search for lower electronic states, 2 runs (231 to 234 atoms): 22 to 29 s each on one H200.", "ωB97M-V single point in our DFT code, with a search for lower electronic states, 2 runs (231 to 234 atoms): 70 to 80 s each on one H200.", "r²SCAN+rVV10 relaxation of a molecule in our DFT code, with the learned potential PET-MAD choosing the steps (3 atoms): 79 s on 8 vCPUs (Intel Xeon).", "r²SCAN+rVV10 single point of a molecule in our DFT code, with a search for lower electronic states (3 atoms): 37 s on 8 vCPUs (Intel Xeon).", "rev-vdW-DF2 single point of a molecule in our DFT code, with a search for lower electronic states (3 atoms): 15 s on 8 vCPUs (AMD EPYC).", "RPBE single point of a molecule in our DFT code, with a search for lower electronic states (3 atoms): 31 s on 8 vCPUs (Intel Xeon).", "HSE06-D3(BJ) single point of a molecule in our DFT code, with a search for lower electronic states (3 atoms): 20 s on 8 vCPUs (Intel Xeon).", "ωB97M-V single point of a molecule in our DFT code, with a search for lower electronic states (3 atoms): 83 s on 8 vCPUs (Intel Xeon)."]}